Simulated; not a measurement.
{"pair": "Se–Br", "atomic_numbers": [34, 35], "series": ["Short-range repulsion between Se and another atom", "Short-range repulsion between Br and another atom"], "about": "The energy of two neutral atoms as they're pushed together, over that of the separate atoms in the same method. It sets how an ion scatters and slows in plasma etching, sputtering and implantation. Each value is that of the lowest electronic state found with the nuclei at rest. A real collision can be too fast to stay in that state, and can eject electrons, and in a solid the neighbours change the last few eV.", "method": "All-electron calculations in PySCF, spin-unrestricted, with scalar relativity (spin-free X2C), Gaussian nuclei, density fitting and no spin–orbit coupling. The basis is Dyall's uncontracted all-electron triple-zeta one, to which we added even-tempered diffuse functions, and d and f functions in its gaps. It has no counterpoise correction. Of the functionals, r²SCAN is the main one, and only ωB97M-V has a term for dispersion.", "search": "At each distance r²SCAN searched the spins and the numbers of filled σ, π, δ and φ orbitals, in the like double-zeta basis, with real orbitals and the symmetry C2v. It moved one electron at a time, tried the neighbouring distances' configurations and orbitals, and tried opposite spins on the two atoms. The other methods ranked up to twelve of its configurations within 2 eV of its lowest, in that basis. Its own lowest few and each of theirs were then run in the triple-zeta basis, where each method gives its lowest. They all start from r²SCAN's orbitals, so they can miss a state that it puts higher or lacks, as where Hartree–Fock would part the two spins further, or slide into another of the same symmetry. No solution's stability was tested, so one may be a saddle point, and too high. For each free atom, up to eight within 2 eV were run in every method. A d-block atom was also run from every high-spin filling of its s and d orbitals, and of their hybrids. Under about 100 eV, Hartree–Fock then made a like search of its own for the pair, and gives the lower of its two results. MP2 and CCSD(T) weren't run on that search's states.", "correlated_methods": "CCSD(T) is unrestricted MP2 in the triple-zeta basis, plus the difference between CCSD(T) and MP2 in the double-zeta one, without its highest empty orbitals. For the pair it's the lowest over the configurations that are lowest in r²SCAN, ωB97M-V or MP2. A run with an amplitude over 0.6 has broken down, and isn't counted, for the pair or for an atom. CCSD(T) also needs the same Hartree–Fock determinant in both bases. So under 100 eV it isn't given where a jump in the difference between their MP2 correlation energies suggests otherwise, as at about 0.2% of points. MP2 and CCSD(T) correlate the outer 33 of the 69 electrons, and are given only at distances where a gap still lies between those and the rest. In MP2 tests of four heavy pairs that freeze shallow shells, that raised the repulsion by up to 4% at 20 to 110 eV, and by up to 16% at a few eV.", "formulas": "ZBL, Kr–C and Molière aren't calculations of this pair. They're the general screened Coulomb formulas that simulators of sputtering and implantation use, with the last two on Firsov's screening length, as in SDTrimSP's manual (Mutzke et al., report IPP 2019-02).", "numerical_checks": "A sample of 89 pairs was searched again, about twice as widely. Atoms with open d shells are the hardest to search, and there is one such atom in 39 of those pairs, and two in 14. Of the sample's 1845 distances, the second search was over 0.05 eV lower at 5 (at worst by 0.08 eV, for Mg–La at 2.2 Å, or 4% of its energy of 2.11 eV), and the first at 4 (at worst by 0.12 eV, for Br–Zr at 2 Å, or 7.1% of its energy of -1.67 eV). At 24 test geometries of 12 pairs, a much finer grid, exact integrals on the same density, and dropping fewer nearly dependent functions each moved r²SCAN's repulsion by at most 0.004 eV, and at most 0.7%.", "lab_check": "This sort of pair hasn't been checked against measurements, which we have only for pairs of noble gases. Pairs of noble gases missed our check against 26 curves of 14 pairs, which were fitted to the scattering of fast beams between 1954 and 1974, and mostly come from one review (Leonas, Sov. Phys. Usp. 15, 266 (1973)). At the middles of those curves, from 0.4 to 78 eV, r²SCAN's closest approach is off by a mean 5.4% (the mark was 5%, the signed mean is +3.7% and the worst 13%), CCSD(T)'s by 5.4% and the ZBL formula's by 9.7%. In its changes between pairs, of a mean 0.61 Å, r²SCAN is off by 21% (the mark was a third), with the right sign in 219 of the 222 over 0.1 Å.", "free_atoms_in_r²SCAN": {"Se": {"spin": 2, "highest_filled_level_eV": -5.98}, "Br": {"spin": 1, "highest_filled_level_eV": -7.75}}, "energies_eV": [{"distance_Å": 0.3, "r²SCAN": 7709.8, "LDA": 7691.1, "PBE0": 7705.0, "ωB97M-V": 7710.4, "Hartree–Fock": 7716.5, "ZBL": 7801.2, "Kr–C": 7671.1, "Molière": 8000.8}, {"distance_Å": 0.35, "r²SCAN": 5171.3, "LDA": 5156.5, "PBE0": 5168.4, "ωB97M-V": 5172.8, "Hartree–Fock": 5178.9, "ZBL": 5262.2, "Kr–C": 5191.5, "Molière": 5643.7}, {"distance_Å": 0.4, "r²SCAN": 3616.1, "LDA": 3602.2, "PBE0": 3614.8, "ωB97M-V": 3618.4, "Hartree–Fock": 3630.2, "ZBL": 3671.6, "Kr–C": 3624.9, "Molière": 4109.2}, {"distance_Å": 0.45, "r²SCAN": 2576.8, "LDA": 2564.8, "PBE0": 2574.6, "ωB97M-V": 2578.0, "Hartree–Fock": 2584.7, "ZBL": 2632.3, "Kr–C": 2595.4, "Molière": 3060.8}, {"distance_Å": 0.5, "r²SCAN": 1888.5, "LDA": 1879.0, "PBE0": 1886.8, "ωB97M-V": 1890.0, "Hartree–Fock": 1894.4, "ZBL": 1929.4, "Kr–C": 1897.4, "Molière": 2318.5}, {"distance_Å": 0.6, "r²SCAN": 1075.4, "LDA": 1068.3, "PBE0": 1074.9, "ωB97M-V": 1077.0, "Hartree–Fock": 1082.2, "MP2": 1076.8, "CCSD(T)": 1077.8, "ZBL": 1091.9, "Kr–C": 1066.4, "Molière": 1378.3}, {"distance_Å": 0.7, "r²SCAN": 597.3, "LDA": 592.2, "PBE0": 597.0, "ωB97M-V": 598.4, "Hartree–Fock": 601.0, "MP2": 596.6, "CCSD(T)": 597.3, "ZBL": 651.2, "Kr–C": 631.4, "Molière": 846.4}, {"distance_Å": 0.8, "r²SCAN": 353.0, "LDA": 349.1, "PBE0": 353.0, "ωB97M-V": 354.1, "Hartree–Fock": 356.6, "MP2": 352.2, "CCSD(T)": 353.0, "ZBL": 403.7, "Kr–C": 388.7, "Molière": 531.4}, {"distance_Å": 0.9, "r²SCAN": 221.1, "LDA": 217.8, "PBE0": 221.2, "ωB97M-V": 222.1, "Hartree–Fock": 224.7, "MP2": 220.4, "CCSD(T)": 221.2, "ZBL": 258.0, "Kr–C": 246.4, "Molière": 339.2}, {"distance_Å": 1.0, "r²SCAN": 143.7, "LDA": 140.9, "PBE0": 143.9, "ωB97M-V": 144.5, "Hartree–Fock": 147.3, "MP2": 143.2, "CCSD(T)": 144.0, "ZBL": 169.0, "Kr–C": 159.7, "Molière": 219.2}, {"distance_Å": 1.1, "r²SCAN": 94.69, "LDA": 92.14, "PBE0": 94.8, "ωB97M-V": 95.39, "Hartree–Fock": 98.22, "MP2": 94.22, "CCSD(T)": 95.05, "ZBL": 113.0, "Kr–C": 105.3, "Molière": 143.2}, {"distance_Å": 1.2, "r²SCAN": 62.1, "LDA": 59.82, "PBE0": 62.17, "ωB97M-V": 62.67, "Hartree–Fock": 65.38, "MP2": 61.68, "CCSD(T)": 62.46, "ZBL": 77.07, "Kr–C": 70.3, "Molière": 94.25}, {"distance_Å": 1.3, "r²SCAN": 40.01, "LDA": 38.01, "PBE0": 40.05, "ωB97M-V": 40.48, "Hartree–Fock": 42.97, "MP2": 39.66, "CCSD(T)": 40.36, "ZBL": 53.45, "Kr–C": 47.43, "Molière": 62.49}, {"distance_Å": 1.4, "r²SCAN": 25.04, "LDA": 23.3, "PBE0": 25.07, "ωB97M-V": 25.44, "Hartree–Fock": 27.71, "MP2": 24.77, "CCSD(T)": 25.39, "ZBL": 37.65, "Kr–C": 32.26, "Molière": 41.68}, {"distance_Å": 1.5, "r²SCAN": 14.98, "LDA": 13.44, "PBE0": 15.0, "ωB97M-V": 15.32, "Hartree–Fock": 17.39, "MP2": 14.78, "CCSD(T)": 15.32, "ZBL": 26.9, "Kr–C": 22.09, "Molière": 27.94}, {"distance_Å": 1.6, "r²SCAN": 8.282, "LDA": 6.918, "PBE0": 8.306, "ωB97M-V": 8.583, "Hartree–Fock": 10.5, "MP2": 8.162, "CCSD(T)": 8.624, "ZBL": 19.48, "Kr–C": 15.21, "Molière": 18.82}, {"distance_Å": 1.8, "r²SCAN": 1.064, "LDA": -0.077, "PBE0": 1.091, "ωB97M-V": 1.314, "Hartree–Fock": 3.03, "MP2": 1.078, "CCSD(T)": 1.41, "ZBL": 10.57, "Kr–C": 7.303, "Molière": 8.629}, {"distance_Å": 2.0, "r²SCAN": -1.756, "LDA": -2.768, "PBE0": -1.716, "ωB97M-V": -1.522, "Hartree–Fock": 0.073, "MP2": -1.623, "CCSD(T)": -1.402, "ZBL": 5.968, "Kr–C": 3.556, "Molière": 4.007}, {"distance_Å": 2.2, "r²SCAN": -2.575, "LDA": -3.507, "PBE0": -2.514, "ωB97M-V": -2.333, "Hartree–Fock": -0.818, "MP2": -2.348, "CCSD(T)": -2.22, "ZBL": 3.477, "Kr–C": 1.75, "Molière": 1.879}], "closest_approach": {"about": "The turning point of a head-on collision with that energy in the centre-of-mass frame, by interpolating each method's energies.", "values": [{"energy_eV": 1, "distance_Å": {"r²SCAN": 1.803, "LDA": 1.753, "PBE0": 1.804, "ωB97M-V": 1.815, "Hartree–Fock": 1.91, "MP2": 1.804, "CCSD(T)": 1.82, "ZBL": 2.696, "Kr–C": 2.36, "Molière": 2.368}, "formulas'_errors_in_%_of_r²SCAN's_distance": {"ZBL": 49.5, "Kr–C": 30.9, "Molière": 31.4}, "of_the_methods_but_Hartree–Fock": {"spread_in_%_of_r²SCAN's_distance": 3.7, "against_ZBL": "all stop the atoms closer together"}}, {"energy_eV": 3, "distance_Å": {"r²SCAN": 1.725, "LDA": 1.689, "PBE0": 1.726, "ωB97M-V": 1.734, "Hartree–Fock": 1.801, "MP2": 1.724, "CCSD(T)": 1.737, "ZBL": 2.256, "Kr–C": 2.048, "Molière": 2.076}, "formulas'_errors_in_%_of_r²SCAN's_distance": {"ZBL": 30.8, "Kr–C": 18.7, "Molière": 20.3}, "of_the_methods_but_Hartree–Fock": {"spread_in_%_of_r²SCAN's_distance": 2.8, "against_ZBL": "all stop the atoms closer together"}}, {"energy_eV": 10, "distance_Å": {"r²SCAN": 1.57, "LDA": 1.547, "PBE0": 1.57, "ωB97M-V": 1.575, "Hartree–Fock": 1.609, "MP2": 1.568, "CCSD(T)": 1.576, "ZBL": 1.819, "Kr–C": 1.714, "Molière": 1.762}, "formulas'_errors_in_%_of_r²SCAN's_distance": {"ZBL": 15.9, "Kr–C": 9.2, "Molière": 12.2}, "of_the_methods_but_Hartree–Fock": {"spread_in_%_of_r²SCAN's_distance": 1.8, "against_ZBL": "all stop the atoms closer together"}}, {"energy_eV": 30, "distance_Å": {"r²SCAN": 1.362, "LDA": 1.349, "PBE0": 1.363, "ωB97M-V": 1.365, "Hartree–Fock": 1.382, "MP2": 1.36, "CCSD(T)": 1.365, "ZBL": 1.467, "Kr–C": 1.419, "Molière": 1.482}, "formulas'_errors_in_%_of_r²SCAN's_distance": {"ZBL": 7.7, "Kr–C": 4.2, "Molière": 8.8}, "of_the_methods_but_Hartree–Fock": {"spread_in_%_of_r²SCAN's_distance": 1.2, "against_ZBL": "all stop the atoms closer together"}}, {"energy_eV": 100, "distance_Å": {"r²SCAN": 1.087, "LDA": 1.081, "PBE0": 1.087, "ωB97M-V": 1.089, "Hartree–Fock": 1.096, "MP2": 1.086, "CCSD(T)": 1.088, "ZBL": 1.132, "Kr–C": 1.113, "Molière": 1.186}, "formulas'_errors_in_%_of_r²SCAN's_distance": {"ZBL": 4.1, "Kr–C": 2.4, "Molière": 9.1}, "of_the_methods_but_Hartree–Fock": {"spread_in_%_of_r²SCAN's_distance": 0.7, "against_ZBL": "all stop the atoms closer together"}}, {"energy_eV": 300, "distance_Å": {"r²SCAN": 0.834, "LDA": 0.831, "PBE0": 0.834, "ωB97M-V": 0.834, "Hartree–Fock": 0.836, "MP2": 0.833, "CCSD(T)": 0.834, "ZBL": 0.866, "Kr–C": 0.856, "Molière": 0.928}, "formulas'_errors_in_%_of_r²SCAN's_distance": {"ZBL": 3.8, "Kr–C": 2.7, "Molière": 11.3}, "of_the_methods_but_Hartree–Fock": {"spread_in_%_of_r²SCAN's_distance": 0.4, "against_ZBL": "all stop the atoms closer together"}}, {"energy_eV": 1000, "distance_Å": {"r²SCAN": 0.613, "LDA": 0.611, "PBE0": 0.612, "ωB97M-V": 0.613, "Hartree–Fock": 0.614, "MP2": 0.612, "CCSD(T)": 0.612, "ZBL": 0.616, "Kr–C": 0.612, "Molière": 0.665}, "formulas'_errors_in_%_of_r²SCAN's_distance": {"ZBL": 0.6, "Kr–C": -0.1, "Molière": 8.6}, "of_the_methods_but_Hartree–Fock": {"spread_in_%_of_r²SCAN's_distance": 0.2, "against_ZBL": "all stop the atoms closer together"}}, {"energy_eV": 3000, "distance_Å": {"r²SCAN": 0.4271, "LDA": 0.4265, "PBE0": 0.427, "ωB97M-V": 0.4272, "Hartree–Fock": 0.4276, "ZBL": 0.4299, "Kr–C": 0.4279, "Molière": 0.4535}, "formulas'_errors_in_%_of_r²SCAN's_distance": {"ZBL": 0.7, "Kr–C": 0.2, "Molière": 6.2}, "of_the_methods_but_Hartree–Fock": {"spread_in_%_of_r²SCAN's_distance": 0.2, "against_ZBL": "all stop the atoms closer together"}}]}, "momentum_transfer_cross_section": {"about": "The classical scattering integral of 1 − cos θ over the impact area, at that energy in the centre-of-mass frame, by our own quadrature. A calculated curve counts only where it's positive, so the pair's attraction is left out. The nuclear stopping is the energy that the moving atom loses to one at rest, integrated over the impact area, and so is that area times half its loss in a head-on collision. It's for the elements' mean masses, and leaves out electronic stopping.", "values": [{"energy_eV": 100, "area_Å²": {"r²SCAN": 4.35, "LDA": 4.3, "PBE0": 4.35, "ωB97M-V": 4.37, "Hartree–Fock": 4.43, "MP2": 4.34, "CCSD(T)": 4.36, "ZBL": 4.71, "Kr–C": 4.52, "Molière": 5.06}, "formulas'_errors_in_%_of_r²SCAN's_area": {"ZBL": 8.1, "Kr–C": 3.9, "Molière": 16.3}, "nuclear_stopping": {"Se on Br": {"energy_in_the_laboratory_eV": 199, "eV_Å²": {"r²SCAN": 433.0, "ZBL": 468.0}}, "Br on Se": {"energy_in_the_laboratory_eV": 201, "eV_Å²": {"r²SCAN": 438.0, "ZBL": 473.0}}}}, {"energy_eV": 300, "area_Å²": {"r²SCAN": 2.65, "LDA": 2.63, "PBE0": 2.65, "ωB97M-V": 2.65, "Hartree–Fock": 2.67, "MP2": 2.64, "CCSD(T)": 2.65, "ZBL": 2.83, "Kr–C": 2.76, "Molière": 3.21}, "formulas'_errors_in_%_of_r²SCAN's_area": {"ZBL": 6.8, "Kr–C": 4.4, "Molière": 21.2}, "nuclear_stopping": {"Se on Br": {"energy_in_the_laboratory_eV": 596, "eV_Å²": {"r²SCAN": 790.0, "ZBL": 843.0}}, "Br on Se": {"energy_in_the_laboratory_eV": 604, "eV_Å²": {"r²SCAN": 799.0, "ZBL": 853.0}}}}, {"energy_eV": 1000, "area_Å²": {"r²SCAN": 1.43, "LDA": 1.43, "PBE0": 1.43, "ωB97M-V": 1.43, "Hartree–Fock": 1.44, "MP2": 1.43, "CCSD(T)": 1.43, "ZBL": 1.49, "Kr–C": 1.47, "Molière": 1.74}, "formulas'_errors_in_%_of_r²SCAN's_area": {"ZBL": 4.2, "Kr–C": 2.5, "Molière": 21.7}, "nuclear_stopping": {"Se on Br": {"energy_in_the_laboratory_eV": 1988, "eV_Å²": {"r²SCAN": 1420.0, "ZBL": 1480.0}}, "Br on Se": {"energy_in_the_laboratory_eV": 2012, "eV_Å²": {"r²SCAN": 1440.0, "ZBL": 1500.0}}}}, {"energy_eV": 3000, "area_Å²": {"r²SCAN": 0.75, "LDA": 0.748, "PBE0": 0.749, "ωB97M-V": 0.75, "Hartree–Fock": 0.751, "ZBL": 0.759, "Kr–C": 0.751, "Molière": 0.87}, "formulas'_errors_in_%_of_r²SCAN's_area": {"ZBL": 1.2, "Kr–C": 0.1, "Molière": 16.0}, "nuclear_stopping": {"Se on Br": {"energy_in_the_laboratory_eV": 5965, "eV_Å²": {"r²SCAN": 2240.0, "ZBL": 2260.0}}, "Br on Se": {"energy_in_the_laboratory_eV": 6035, "eV_Å²": {"r²SCAN": 2260.0, "ZBL": 2290.0}}}}]}, "electronic_states": {"about": "In r²SCAN. The screening is the energy as a share of the bare nuclei's repulsion. The spin is the excess of electrons with one spin over those with the other, or 2S. Where S² is well over S(S + 1), the determinant mixes several spin states, and its spin needn't be the true ground state's. Other methods' spins are given where their lowest configuration's differs. A dipole is positive if the second atom's end is. The next configuration's energy is over the lowest's, and is given only where one that was run lies within 1 eV. It has to differ in its numbers of σ, π, δ or φ electrons, or of doubly filled orbitals.", "values": [{"distance_Å": 0.3, "screening": 0.135, "electrons": "28 σ, 29 π, 12 δ", "spin": 1, "S²": 0.75, "highest_filled_level_eV": -2.56, "dipole_D": 0.49, "next_configuration_eV": 0.8, "starts_tried": 5}, {"distance_Å": 0.35, "screening": 0.106, "electrons": "28 σ, 29 π, 12 δ", "spin": 1, "S²": 0.75, "highest_filled_level_eV": -2.86, "dipole_D": 0.48, "starts_tried": 6}, {"distance_Å": 0.4, "screening": 0.0844, "electrons": "28 σ, 29 π, 12 δ", "spin": 1, "S²": 0.75, "highest_filled_level_eV": -2.27, "dipole_D": -0.48, "next_configuration_eV": 0.32, "starts_tried": 7}, {"distance_Å": 0.45, "screening": 0.0677, "electrons": "28 σ, 29 π, 12 δ", "spin": 1, "S²": 0.75, "highest_filled_level_eV": -2.3, "dipole_D": 0.42, "starts_tried": 16}, {"distance_Å": 0.5, "screening": 0.0551, "electrons": "28 σ, 30 π, 11 δ", "spin": 3, "S²": 3.76, "highest_filled_level_eV": -3.89, "dipole_D": 0.44, "spin_in_other_methods": {"ωB97M-V": 1}, "next_configuration_eV": 0.5, "starts_tried": 21}, {"distance_Å": 0.6, "screening": 0.0377, "electrons": "30 σ, 30 π, 9 δ", "spin": 3, "S²": 3.76, "highest_filled_level_eV": -3.61, "dipole_D": 0.74, "next_configuration_eV": 0.72, "starts_tried": 18}, {"distance_Å": 0.7, "screening": 0.0244, "electrons": "30 σ, 31 π, 8 δ", "spin": 1, "S²": 0.77, "highest_filled_level_eV": -2.71, "dipole_D": 0.8, "spin_in_other_methods": {"Hartree–Fock": 3}, "next_configuration_eV": 0.16, "starts_tried": 19}, {"distance_Å": 0.8, "screening": 0.0165, "electrons": "30 σ, 31 π, 8 δ", "spin": 1, "S²": 0.76, "highest_filled_level_eV": -2.78, "dipole_D": 0.89, "next_configuration_eV": 0.95, "starts_tried": 14}, {"distance_Å": 0.9, "screening": 0.0116, "electrons": "30 σ, 31 π, 8 δ", "spin": 1, "S²": 0.76, "highest_filled_level_eV": -2.89, "dipole_D": 0.96, "starts_tried": 14}, {"distance_Å": 1.0, "screening": 0.00839, "electrons": "30 σ, 31 π, 8 δ", "spin": 1, "S²": 0.76, "highest_filled_level_eV": -3.02, "dipole_D": 1.03, "starts_tried": 14}, {"distance_Å": 1.1, "screening": 0.00608, "electrons": "30 σ, 31 π, 8 δ", "spin": 1, "S²": 0.76, "highest_filled_level_eV": -3.16, "dipole_D": 1.1, "starts_tried": 11}, {"distance_Å": 1.2, "screening": 0.00435, "electrons": "30 σ, 31 π, 8 δ", "spin": 1, "S²": 0.76, "highest_filled_level_eV": -3.33, "dipole_D": 1.16, "starts_tried": 8}, {"distance_Å": 1.3, "screening": 0.00304, "electrons": "30 σ, 31 π, 8 δ", "spin": 1, "S²": 0.75, "highest_filled_level_eV": -3.52, "dipole_D": 1.21, "starts_tried": 8}, {"distance_Å": 1.4, "screening": 0.00205, "electrons": "30 σ, 31 π, 8 δ", "spin": 1, "S²": 0.75, "highest_filled_level_eV": -3.75, "dipole_D": 1.23, "starts_tried": 6}, {"distance_Å": 1.5, "screening": 0.00131, "electrons": "30 σ, 31 π, 8 δ", "spin": 1, "S²": 0.75, "highest_filled_level_eV": -4.0, "dipole_D": 1.22, "starts_tried": 5}, {"distance_Å": 1.6, "screening": 0.000773, "electrons": "30 σ, 31 π, 8 δ", "spin": 1, "S²": 0.75, "highest_filled_level_eV": -4.25, "dipole_D": 1.16, "starts_tried": 5}, {"distance_Å": 1.8, "screening": 0.000112, "electrons": "30 σ, 31 π, 8 δ", "spin": 1, "S²": 0.75, "highest_filled_level_eV": -4.77, "dipole_D": 0.92, "starts_tried": 5}, {"distance_Å": 2.0, "screening": -0.000205, "electrons": "30 σ, 31 π, 8 δ", "spin": 1, "S²": 0.75, "highest_filled_level_eV": -5.24, "dipole_D": 0.52, "starts_tried": 5}, {"distance_Å": 2.2, "screening": -0.000331, "electrons": "30 σ, 31 π, 8 δ", "spin": 1, "S²": 0.75, "highest_filled_level_eV": -5.65, "dipole_D": 0.03, "starts_tried": 9}]}, "convergence_with_the_basis": [{"distance_Å": 0.45, "r²SCAN_eV": {"double_zeta": 2600.3, "triple_zeta": 2576.8, "quadruple_zeta": 2574.5}, "triple_over_quadruple_in_%": 0.1}, {"distance_Å": 0.8, "r²SCAN_eV": {"double_zeta": 355.0, "triple_zeta": 353.0, "quadruple_zeta": 352.2}, "triple_over_quadruple_in_%": 0.2}, {"distance_Å": 1.4, "r²SCAN_eV": {"double_zeta": 25.2, "triple_zeta": 25.04, "quadruple_zeta": 24.99}, "triple_over_quadruple_in_%": 0.2}, {"distance_Å": 1.8, "r²SCAN_eV": {"double_zeta": 1.086, "triple_zeta": 1.064, "quadruple_zeta": 1.045}, "triple_over_quadruple_in_%": 1.8}], "against_VASP": {"about": "How close VASP's PAW files can come. These are other runs than those above: r²SCAN without spin and with Fermi smearing of 0.3 eV, for the pair and its atoms, so that both codes treat spin and occupations alike. The values are free energies. VASP had its PBE-made files, a cubic box of 11 Å and the stated cutoff. Its error is against PySCF with all electrons, and includes those of its frozen cores, its overlapping spheres, its cutoff and its box, and that of PySCF's basis. The box's reached 3.5% in tests with Cs, at 3 eV. VASP's error is given as a percentage only where the all-electron repulsion is over 3 eV. A null is a run that didn't converge or finish, as VASP's may not where its spheres overlap far.", "values": [{"distance_Å": 0.9, "all_electrons_eV": 220.9, "VASP_eV": {"Se and Br at 400 eV": 218.2, "Se_sv_GW and Br_GW at 900 eV": 206.8}, "error_in_%": {"Se and Br at 400 eV": -1.2, "Se_sv_GW and Br_GW at 900 eV": -6.4}}, {"distance_Å": 1.0, "all_electrons_eV": 143.5, "VASP_eV": {"Se and Br at 400 eV": 154.9, "Se_sv_GW and Br_GW at 900 eV": 131.1}, "error_in_%": {"Se and Br at 400 eV": 7.9, "Se_sv_GW and Br_GW at 900 eV": -8.6}}, {"distance_Å": 1.1, "all_electrons_eV": 94.46, "VASP_eV": {"Se and Br at 400 eV": 105.9, "Se_sv_GW and Br_GW at 900 eV": 86.01}, "error_in_%": {"Se and Br at 400 eV": 12.1, "Se_sv_GW and Br_GW at 900 eV": -8.9}}, {"distance_Å": 1.2, "all_electrons_eV": 61.86, "VASP_eV": {"Se and Br at 400 eV": 69.57, "Se_sv_GW and Br_GW at 900 eV": 57.77}, "error_in_%": {"Se and Br at 400 eV": 12.5, "Se_sv_GW and Br_GW at 900 eV": -6.6}}, {"distance_Å": 1.3, "all_electrons_eV": 39.77, "VASP_eV": {"Se and Br at 400 eV": 43.99, "Se_sv_GW and Br_GW at 900 eV": 38.66}, "error_in_%": {"Se and Br at 400 eV": 10.6, "Se_sv_GW and Br_GW at 900 eV": -2.8}}, {"distance_Å": 1.4, "all_electrons_eV": 24.79, "VASP_eV": {"Se and Br at 400 eV": 26.77, "Se_sv_GW and Br_GW at 900 eV": 24.98}, "error_in_%": {"Se and Br at 400 eV": 8.0, "Se_sv_GW and Br_GW at 900 eV": 0.8}}, {"distance_Å": 1.5, "all_electrons_eV": 14.73, "VASP_eV": {"Se and Br at 400 eV": 15.53, "Se_sv_GW and Br_GW at 900 eV": 15.11}, "error_in_%": {"Se and Br at 400 eV": 5.5, "Se_sv_GW and Br_GW at 900 eV": 2.6}}, {"distance_Å": 1.6, "all_electrons_eV": 8.029, "VASP_eV": {"Se and Br at 400 eV": 8.335, "Se_sv_GW and Br_GW at 900 eV": 8.242}, "error_in_%": {"Se and Br at 400 eV": 3.8, "Se_sv_GW and Br_GW at 900 eV": 2.7}}, {"distance_Å": 1.8, "all_electrons_eV": 0.815, "VASP_eV": {"Se and Br at 400 eV": 0.853, "Se_sv_GW and Br_GW at 900 eV": 0.804}}, {"distance_Å": 2.0, "all_electrons_eV": -1.991, "VASP_eV": {"Se and Br at 400 eV": -2.004, "Se_sv_GW and Br_GW at 900 eV": -2.019}}, {"distance_Å": 2.2, "all_electrons_eV": -2.791, "VASP_eV": {"Se and Br at 400 eV": -2.806, "Se_sv_GW and Br_GW at 900 eV": -2.814}}]}, "run_times": ["a free atom's levels in PySCF, in r²SCAN and then Hartree–Fock, to choose its frozen core, 2 runs (1 atoms): 5 to 7 s each on 16 vCPUs (AMD EPYC).", "all-electron runs of a free atom in PySCF: a search of its configurations in r²SCAN, and then LDA, PBE0, ωB97M-V, Hartree–Fock, MP2 and CCSD(T), 2 runs (1 atoms): 13 to 25 s each on 16 vCPUs (AMD EPYC).", "all-electron runs of the pair at each distance in PySCF: a search of its configurations in r²SCAN, and then LDA, PBE0, ωB97M-V, Hartree–Fock, MP2 and CCSD(T) (2 atoms): 1,619 s on 32 vCPUs (AMD EPYC).", "a search of the pair's configurations, in all-electron Hartree–Fock in PySCF (2 atoms): 569 s on 16 vCPUs (Intel Xeon).", "all-electron r²SCAN single points without spin in PySCF, of the pair and its atoms (2 atoms): 93 s on 16 vCPUs (AMD EPYC)."]}